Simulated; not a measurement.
{"material": "amorphous Hf₅₂Y₄₈ oxide", "nominal_atomic_percent": {"Hf": 18.84, "O": 63.77, "Y": 17.39}, "how_its_cells_were_made": "The learned potential PET-MAD-S 1.6 cooled 6 melts of about 101 atoms (starting temperature 4200 to 4500 K) at 92 to 290 K/ps, with its pressure corrected to DFT's, to 45% of their starting temperature, and then to 300 K in a few ps. VASP, in r²SCAN+rVV10 without spin, then relaxed each glass's atoms and volume at 0 K. Springs kept the hot anions from pairing. So fast a quench leaves more disorder than a real glass has, and the composition may really crystallise or unmix.", "cell": "Number 3 of 6. One cell's values scatter about the glass's.", "atoms_in_the_cell": {"Hf": 19, "O": 62, "Y": 16}, "structure": {"method": "A learned potential's quench, last relaxed in r²SCAN+rVV10 by our DFT code.", "cubic_cell_side_angstrom": 10.775, "positions_angstrom": {"Hf": [[9.97, 0.26, 9.76], [0.03, 8.26, 7.04], [9.8, 8.83, 1.57], [9.61, 10.62, 4.45], [7.47, 8.35, 6.41], [1.68, 3.96, 2.36], [4.29, 3.19, 7.66], [3.13, 8.39, 8.07], [1.91, 8.43, 3.47], [9.42, 5.27, 8.12], [8.41, 8.29, 9.64], [5.83, 6.42, 8.8], [0.28, 3.29, 10.01], [3.89, 3.96, 0.01], [4.04, 6.35, 2.2], [6.18, 3.8, 2.4], [0.8, 0.69, 1.8], [7.17, 4.98, 5.51], [1.75, 5.29, 7.75]], "O": [[8.65, 1.38, 8.71], [5.55, 5.47, 3.62], [9.31, 9.02, 5.77], [4.11, 9.45, 6.73], [6.04, 10.72, 10.53], [7.93, 5.06, 2.17], [7.34, 2.63, 1.04], [8.37, 4.1, 6.87], [0.09, 6.04, 6.69], [9.56, 1.02, 2.75], [2.75, 10.1, 4.04], [0.28, 0.68, 5.62], [4.25, 7.34, 9.62], [3.97, 3.38, 2.12], [7.71, 6.23, 9.55], [0.08, 4.09, 3.75], [4.57, 2.28, 9.97], [0.35, 5.36, 9.58], [4.39, 0.99, 5.08], [2.61, 5.4, 0.91], [2.77, 4.09, 6.44], [5.48, 4.46, 8.94], [2.01, 2.86, 0.33], [8.46, 6.32, 4.78], [0.15, 3.75, 7.83], [3.72, 7.56, 4.02], [10.15, 7.59, 10.56], [7.51, 3.55, 4.17], [6.03, 1.95, 7.67], [6.38, 6.41, 6.86], [5.29, 10.25, 2.52], [6.64, 10.18, 6.26], [0.35, 9.85, 3.0], [6.45, 8.0, 4.78], [2.78, 0.24, 1.18], [2.85, 4.18, 9.01], [3.41, 6.53, 7.15], [8.42, 9.39, 3.0], [2.74, 7.96, 1.58], [5.4, 3.91, 5.98], [5.42, 7.64, 1.71], [8.12, 7.66, 0.98], [2.48, 5.4, 3.54], [3.63, 9.86, 9.4], [1.69, 2.04, 3.0], [0.96, 7.9, 5.15], [0.66, 1.44, 8.91], [8.61, 10.0, 0.14], [6.0, 1.89, 3.1], [10.33, 1.74, 0.47], [8.53, 1.24, 5.34], [1.54, 9.55, 7.37], [3.38, 1.42, 7.73], [1.42, 7.35, 8.55], [9.77, 9.46, 8.53], [5.34, 5.07, 0.89], [8.99, 3.95, 9.72], [6.7, 8.54, 8.48], [9.0, 7.29, 7.75], [0.42, 9.97, 0.38], [0.09, 7.26, 2.42], [10.71, 4.24, 1.19]], "Y": [[6.41, 1.78, 5.39], [3.88, 1.24, 2.92], [7.05, 2.69, 9.58], [2.71, 1.02, 9.81], [10.59, 6.09, 4.42], [2.43, 0.33, 6.07], [4.45, 9.33, 0.67], [9.09, 5.66, 0.5], [1.43, 7.05, 10.76], [9.23, 3.15, 2.65], [9.86, 2.02, 6.93], [7.12, 0.37, 1.64], [5.53, 10.62, 8.24], [7.19, 7.2, 2.9], [4.91, 9.47, 4.64], [3.92, 5.58, 5.26]]}}, "density": {"method": "The volume that VASP's r²SCAN+rVV10 gave after the learned potential's quench.", "known_error": "It was 4% from the measured density (root mean square) in 45 oxide glasses and dense films.", "g_per_cm3": 7.71}, "thermal_conductivity": {"method": "Calculated by the harmonic theory of Allen and Feldman, in r²SCAN+rVV10 without spin, by our plane-wave PAW DFT code. That relaxed the cell's atoms again at its volume, to 0.003 eV/Å, and found its force constants by perturbation theory, at 500 eV and Γ. They were interpolated to 4×4×4 wavevectors, with the long-ranged forces of the Born charges. A mode's diffusivity sums its couplings to the others by the heat flux, and we gave that sum's delta function a Gaussian's standard deviation of 1.1 meV, which is four spacings of the lower half of the modes. The modes have Bose–Einstein statistics, and the structure is frozen at every temperature. Anharmonicity, the long free paths of sound waves, any electrons' heat and a film's interfaces are left out.", "known_error": "It usually reads low, and it failed its check on films. For about 55 bulk oxide glasses at room temperature, it gave a median 0.8 of the measured value, and 0.65 to 1.1 for eight in ten. About a quarter of those were measured as diffusivities, which we multiplied by our own heat capacities. For 19 oxide and nitride films the median was 0.8 too, but that range was 0.5 to 1.6, and it predicted the changes between one laboratory's films no better than assuming none. In–Zn and In–Ga–Zn oxides read 0.45 to 0.75, and no oxide of Hf or Zr could be checked. Other temperatures are nearly unchecked, and the cold values can be much lower still, as Si₃N₄'s was at 100 K.", "at_300_k_w_per_m_k": 0.887, "along_x_y_and_z_at_300_k_w_per_m_k": [0.874, 0.908, 0.88], "by_temperature_w_per_m_k": {"100 K": 0.444, "150 K": 0.617, "200 K": 0.741, "250 K": 0.828, "300 K": 0.887, "400 K": 0.959, "500 K": 0.998, "600 K": 1.02}}, "dielectric_response": {"method": "Perturbation theory in r²SCAN+rVV10 by our DFT code, on a shifted 2×2×2 mesh, with the ions' part from the harmonic modes at Γ. One soft mode can dominate that part in a cell.", "known_error": "These weren't themselves checked against measurements. In 356 oxide cells both constants were a median 2% above those of a method in VASP, whose static constant erred by about 25% against measured oxides. That one was 1.6 to 1.8 times too high for five of nine films with much La or Zr, and only 0.4 to 0.6 of the four highest measured constants, those of Nb₂O₅, SrTa₂O₆, LaLuO₃ and a bismuth borate.", "electronic_dielectric_constant": 4.22, "static_dielectric_constant": 19.7, "mean_born_charges_e": {"Hf": 4.78, "O": -2.46, "Y": 3.87}}, "notes_on_the_results": {"remarks": ["1 of the 6 melts showed Bragg peaks at first, and ended amorphous only when cooled again, faster."]}, "run_times": ["r²SCAN+rVV10 relaxation, perturbation theory with a field and Allen–Feldman sums in our DFT code (97 atoms): 691 s on 16 vCPUs (AMD EPYC)."]}